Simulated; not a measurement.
{"formula": "KMnPuSe3", "space_group": "Cmcm", "property": "altermagnetism and spin splitting", "method": {"name": "r²SCAN+rVV10", "program": "dft", "known_error": "Its classing of a given order agreed with a second analysis for all 137 antiferromagnets in our tests, so it is as sure as the calculated order and structure."}, "notes": ["These values belong to the calculated collinear order, which may well not be the real one, and another order would have others.", "The values leave out spin–orbit coupling.", "The remaining notes are on the crystal's structure and ground state.", "A partly filled 5f shell has several states in r²SCAN, and a calculation can end in one that is up to 0.1 eV per atom above the lowest, with another gap and another ranking of the magnetic orders.", "The moments on plutonium are the spins alone, without the orbital moment, which opposes the spin and is usually as large or larger. The real moments on plutonium, and their order, may be quite different, or they may vanish. With five 5f electrons plutonium's real moment is about 1 μB at most, and with six it is zero, so a larger spin here doesn't mean a larger real moment.", "r²SCAN puts the filled 5f levels of plutonium too high and the empty ones too low, so the real gap may be much wider than r²SCAN's.", "With spin–orbit coupling a gap in r²SCAN+rVV10 is usually too narrow, so it needn't be nearer the real one than the gap without.", "r²SCAN+rVV10 can choose the wrong magnetic order, or give one to a crystal that really has none."], "caution": "The crystal's structure or ground state is in some doubt; see the notes after the results.", "structure": {"cell": {"a": 4.244, "b": 14.241, "c": 11.226}, "sites": [["K", "4c", 0, 0.2542, 0.25], ["Mn", "4c", 0, 0.5354, 0.25], ["Pu", "4a", 0, 0, 0], ["Se", "4c", 0, 0.9341, 0.25], ["Se", "8f", 0, 0.3689, 0.5658]], "relaxed_in": "r²SCAN+rVV10", "starting_structure": "a calculated one from the Alexandria database"}, "values": {"is_altermagnet": false, "largest_spin_moment_within_a_sphere_μB": 4.82, "best_other_order_less_best_altermagnet_meV_per_magnetic_atom": -13}, "ground_state": {"method": "r²SCAN+rVV10", "program": "dft", "energy_above_hull_meV_per_atom": 20, "magnetic_order": "antiferromagnetic"}, "notes_on_the_results": {"notes": ["In the calculated order, spins are opposed in half of the Mn–Pu pairs at 3.55 Å and in all of the Mn–Mn pairs at 4.24 Å. The real crystal's pattern can be another.", "It isn't an altermagnet, since a translation takes one spin's atoms to the other's, which makes the two spins' bands the same at every k-point. Of the orders that were searched, the best altermagnet lies 13 meV per Mn or Pu atom higher. That compares the best order of each sort on the structure and k-points of the search's rougher runs, and so leaves out what each gains by relaxing.", "The remaining notes are on the crystal's structure and ground state.", "The ground state's band edges weren't searched for again with spin–orbit coupling, so its gap with that may be too wide."]}}